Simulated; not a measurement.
{"property": "the formation energy and dipole of a step, from a vicinal face", "crystal": "fcc Ni", "terrace": "(111)", "step": "the A step (close-packed, with a square microfacet)", "vicinal_face": "(557)", "PBEsol_sizes_ang": {"terraces' width": 12.01, "step's period": 2.45, "step's height": 2.0}, "series": ["The A step (close-packed, with a square microfacet) on Ni(111), by the terraces' width", "The A step (close-packed, with a square microfacet) between (111) terraces, on the (557) faces of fcc crystals, by the crystal"], "method": "Plane-wave PAW DFT in VASP 6.6.1, in r²SCAN+rVV10, PBEsol, RPBE and LDA, with the dataset Ni (made for PBE), a cutoff of 400 eV and 0.3 eV of first-order Methfessel–Paxton smearing, from which the energies are extrapolated to none. In rVV10, b is 11.95. PBEsol relaxed the atoms, keeping their symmetry, until no force passed 0.005 eV/Å, with rough real-space projectors and 24 k-points in the whole zone. Each method's energy is a single point on that structure, stretched to the method's own bulk lattice, on 135 k-points in PBEsol and as dense a mesh in the others. Each slab's energy includes a small correction for the truncation of its Ewald sum. The runs began ferromagnetic, with collinear spins. There is no spin–orbit, zero-point or thermal term. No reconstruction was tried, though some real faces and edges have one.", "definitions": "A vicinal face is a regular staircase of terraces and steps, each one layer high. The step's energy is the face's energy less that of its terraces, for each period or length of step, so it includes the steps' interaction at this spacing. The terraces' part is read from a straight line through the energies of relaxed flat slabs of 4 to 13 layers, whose single points have 2025 k-points, at as many Ni atoms for the area projected on the terrace. That fit, and the mean that gives the terrace's work function, weight the thicker slabs more. The dipole is the fall in the work function from the flat terrace's, times the face's area for each period of step and the vacuum's permittivity, and is positive with its positive end outward. Each slab was cut from the bulk crystal with a centre of inversion, so that its two faces are alike, and no atom is held. Lengths are in Å, and atoms are listed from the outermost in. Neighbours are those within 2.94 Å as cut. An atom's move and the mean change in its distances to them are from the slab as cut. Its d centre is the mean energy of its filled d states, relative to the Fermi level. Its moment is that within its PAW sphere.", "known_errors": "This method missed our check against 13 measured step energies, some of which are free energies at high temperature. r²SCAN+rVV10's median error was 17% (PBEsol 11%, LDA 14%, RPBE 41%), within our mark of 20%, but only 61% of clearly different pairs came in the right order, where we asked for 80%. Its eight values on Cu, Ag, Pt and Pb were all within 20%, and two on TiN(100) within 31%. On Nb(110) it was five times the measured value, whose surface probably held oxygen. Its dipoles were 28% under the measured one on Cu(111), and 76% under on Pt(111). In PBEsol tests, steps' energies on Cu(111), Cu(100), Ru(0001), Mo(110) and Ir(111) stayed within ±1.5% in slabs 16 to 24 Å thick. Al's were up to 17% higher at 18 Å than at 24 Å with a denser k-mesh and wider smearing, and their dipoles were up to 3.5 times as large, or of the other sign. From 24 to 36 Å, four of Al's then stayed within ±3%, though their dipoles still moved by 10 to 28%. One on Ir(110) varied by ±9% from 18 to 30 Å, one on Pb(100) by ±10% from 18 to 24 Å, and one on Pb(111) by ±13% from 18 to 36 Å. On wide terraces of Cu and Ag, a k-mesh 1.7 times as dense each way moved them by 1 to 3%. Relaxing in each method moved those on Cu, Ru, Mo and TiN(100) by at most 0.5%. None of 13 steps found a lower structure when shaken in a cell twice as long.", "step_energy_meV_per_period": {"r²SCAN+rVV10": 471, "PBEsol": 443, "RPBE": 358, "LDA": 467}, "step_energy_meV_per_ang": {"r²SCAN+rVV10": 191.9, "PBEsol": 180.9, "RPBE": 142.7, "LDA": 192.7}, "agreement": "The methods agree on its sign, and their range is 26% of their mean.", "changes_in_PBEsol's_energy_per_period_in_numerical_checks": {"a slab about 13 Å thick in place of 18": "-1 meV (0%)", "a k-mesh about 1.25 times as coarse each way": "+1 meV (0%)", "the two flat slabs of the nearest thicknesses in place of the line through all": "+0 meV (0%)"}, "vicinal_face's_surface_energy_J_per_m2": {"r²SCAN+rVV10": 2.645, "PBEsol": 2.505, "RPBE": 1.843, "LDA": 2.722}, "vicinal_face's_work_function_eV": {"PBEsol": 5.04, "RPBE": 4.68}, "step_dipole_debye_per_period": {"PBEsol": 0.135, "RPBE": 0.123}, "left_out": "That work function and the dipole aren't given in r²SCAN+rVV10 and LDA, where the runs met their tolerance on the energy before the densities had settled enough for those.", "change_in_PBEsol's_dipole_on_the_thinner_slab": "-0.004 debye (3%)", "in_PBEsol": {"missing_neighbours_per_period_beyond_the_terraces'": 2.0, "estimate_from_the_terrace's_energy_and_square_roots_of_neighbour_counts_meV_per_period": 556, "fall_in_the_step's_energy_by_relaxation_meV_per_period": 51, "slab": {"face": "(557)", "atoms": {"Ni": 51}, "thickness_in_the_terrace's_layers": 9.0, "cell_ang": [[2.448, 0.0, 0.0], [1.224, 12.179, 0.0], [0.0, 0.0, 29.4]], "upper_face's_atoms_that_lack_neighbours": ["Ni at 1.22 3.49 23.29; 7 neighbours; moved by +0.00 -0.08 -0.11; bonds -1.8%; d centre -1.67 eV; 0.73 μB", "Ni at 2.45 1.45 23.00; 9 neighbours; moved by +0.00 -0.03 -0.05; bonds -0.8%; d centre -1.84 eV; 0.69 μB", "Ni at 2.45 11.55 22.67; 9 neighbours; moved by +0.00 -0.01 -0.04; bonds -0.5%; d centre -1.82 eV; 0.67 μB", "Ni at 1.22 9.48 22.33; 9 neighbours; moved by +0.00 +0.00 -0.03; bonds -0.5%; d centre -1.81 eV; 0.67 μB", "Ni at 2.45 7.39 21.99; 9 neighbours; moved by +0.00 +0.01 -0.02; bonds -0.6%; d centre -1.83 eV; 0.68 μB", "Ni at 1.22 5.31 21.71; 10 neighbours; moved by +0.00 +0.02 +0.06; bonds +0.2%; d centre -1.86 eV; 0.67 μB"]}}, "terrace's_surface_energy_J_per_m2": {"r²SCAN+rVV10": 2.426, "PBEsol": 2.298, "RPBE": 1.683, "LDA": 2.5}, "terrace's_work_function_eV": {"r²SCAN+rVV10": 4.96, "PBEsol": 5.21, "RPBE": 4.83, "LDA": 5.5}, "bulk_lattices_ang": {"r²SCAN+rVV10": {"a": 3.47}, "PBEsol": {"a": 3.462}, "RPBE": {"a": 3.554}, "LDA": {"a": 3.426}}, "bulk_moments_muB": {"r²SCAN+rVV10": 0.73, "PBEsol": 0.63, "RPBE": 0.66, "LDA": 0.6}, "run_times": ["r²SCAN+rVV10 fit of a bulk lattice, in VASP (1 atoms): 470 s on 16 vCPUs (AMD EPYC).", "PBEsol fit of a bulk lattice, in VASP (1 atoms): 123 s on 16 vCPUs (AMD EPYC).", "RPBE fit of a bulk lattice, in VASP (1 atoms): 62 s on 16 vCPUs (Intel Xeon).", "LDA fit of a bulk lattice, in VASP (1 atoms): 122 s on 16 vCPUs (AMD EPYC).", "PBEsol relaxation of a slab, in VASP, 2 runs (37 to 51 atoms): 2,167 to 2,488 s each on 32 vCPUs (AMD EPYC).", "r²SCAN+rVV10 single point of a slab, in VASP (51 atoms): 13,034 s on 32 vCPUs (AMD EPYC).", "PBEsol relaxation of a slab, in VASP, 10 runs (4 to 13 atoms): 81 to 776 s each on 16 vCPUs (AMD EPYC).", "r²SCAN+rVV10 single point of a slab, in VASP, 12 runs (4 to 13 atoms): 374 to 4,939 s each on 16 vCPUs (AMD EPYC, Intel Xeon).", "PBEsol single point of a slab, in VASP, 3 runs (37 to 51 atoms): 2,033 to 6,684 s each on 32 vCPUs (AMD EPYC).", "PBEsol single point of a slab, in VASP, 10 runs (4 to 13 atoms): 95 to 1,869 s each on 16 vCPUs (AMD EPYC).", "RPBE single point of a slab, in VASP (51 atoms): 11,087 s on 32 vCPUs (Intel Xeon).", "RPBE single point of a slab, in VASP, 10 runs (4 to 13 atoms): 90 to 1,719 s each on 16 vCPUs (AMD EPYC).", "LDA single point of a slab, in VASP (51 atoms): 6,942 s on 32 vCPUs (AMD EPYC).", "LDA single point of a slab, in VASP, 12 runs (4 to 13 atoms): 121 to 2,387 s each on 16 vCPUs (AMD EPYC, Intel Xeon)."]}